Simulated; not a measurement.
{"formula": "Pd5CuZn4", "space_group": "P4/mmm", "property": "orbital make-up of the electronic states", "method": {"name": "r²SCAN, with Löwdin's projections of the states", "program": "our DFT code", "known_error": "In our tests on 61 crystals, our DFT code and VASP agreed within 0.05 eV on a centre and 1 point on a share nine times in ten, but another choice of orbitals often changes a share by 10 to 60% of itself, and typically moves a centre by 0.1 eV, or by 0.3 for an early metal's d and 0.7 for a metal's p."}, "notes": ["Our DFT code projects the states on free atoms' orbitals, made orthogonal by Löwdin's method, and our own script averages over energy, so counts and shares are approximate.", "A shell's centre is the mean energy of the middle 80% of its filled states, over all its element's atoms, and its marks are the means around their 10% and 90% points. Its count includes its share of the bonds, so a formally empty shell has one too.", "In our tests against measurement (in arXiv:1505.05245 and arXiv:2007.11150), r²SCAN put the d states of Zn and Cd 1.6 to 3.2 eV too high.", "Energies are from the Fermi level, and states are counted down to −12 eV, or −17 for Zn 3d. A shell may have gaps between its marks, so its centre is a mean and needn't be a level. Weight in a distant band can pull a mark far out, and the centre too.", "Densities of states are of both spins, and are converged to about 5%, except beside narrow peaks and in dips. Those at the Fermi level are averaged over about 0.1 eV, so beside a steep edge they take in its tail."], "caution": "Some of these results are doubtful; see the notes after them.", "values": {"filled_shells": {"Pd 4d": {"electrons_per_atom": 9.6, "centre_eV": -3.3, "lower_mark_eV": -5.4, "upper_mark_eV": -1.7}, "Cu 3d": {"electrons_per_atom": 9.8, "centre_eV": -2.29, "lower_mark_eV": -4.0, "upper_mark_eV": -1.2}, "Zn 3d": {"electrons_per_atom": 10.0, "centre_eV": -7.5, "lower_mark_eV": -7.8, "upper_mark_eV": -6.6}}, "states_at_the_fermi_level_per_eV_per_atom": 0.27, "mean_states_per_eV_per_atom_in_ranges_from_the_fermi_level": {"−1.5 to 0 eV": 0.49, "−0.3 to 0 eV": 0.28, "0 to 0.3 eV": 0.27, "0 to 1.5 eV": 0.3}, "shares_at_the_fermi_level_percent": {"Pd 4d": 32, "Cu 3d": 4, "Zn 3d": 1, "the rest": 63}, "states_at_the_fermi_level_per_eV_per_atom_of_its_element": {"Pd 4d": 0.18, "Cu 3d": 0.1, "Zn 3d": 0.006}}, "structure": {"cell": {"a": 3.064, "c": 14.655}, "sites": [["Pd", "1a", 0, 0, 0], ["Pd", "2g", 0, 0, 0.2011], ["Pd", "2g", 0, 0, 0.4011], ["Cu", "1d", 0.5, 0.5, 0.5], ["Zn", "2h", 0.5, 0.5, 0.1009], ["Zn", "2h", 0.5, 0.5, 0.3045]], "relaxed_in": "r²SCAN", "starting_structure": "a calculated one from the Alexandria database"}, "ground_state": {"method": "r²SCAN", "program": "our DFT code", "energy_above_hull_meV_per_atom": 12, "magnetic_order": "none"}, "notes_on_the_results": {"notes": ["Within 1.5 eV of the Fermi level the density of states, per eV and atom and averaged over about 0.1 eV, is highest (1.37) at the lower end of that range. Within 1.5 eV of the Fermi level it is lowest (0.19) at −0.55 eV.", "The rest of the states lies in shells that aren't named, such as most elements' outer s, or in no orbital, as between the atoms. At the Fermi level it is so large that the named shells are a poor description. Most metals' empty p shells aren't projected on, so their neighbours' counts and shares take in part of that weight."]}, "run_times": {"this_property": ["Our DFT code, r²SCAN single point with density of states (10 atoms, 432 k-points, 2,205-point k-mesh for the density of states): 18 s on 16 vCPUs (AMD EPYC)."]}}